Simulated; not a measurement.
{"formula": "Rb2GaPuCl6", "space_group": "P2_1/c", "property": "relaxed structure and formation energy", "method": {"name": "r²SCAN+U (U = 1 eV on Pu)", "program": "dft", "known_error": "On 18 oxides and halides of Np and Pu in our tests, each left out of the fit of its elements' energies, it missed measured formation enthalpies by 0.04 eV per atom on average, but, partly against estimated enthalpies, it put some halides 0.05 to 0.27 too low."}, "notes": ["A learned potential took the relaxation's first steps, and DFT finished it. No distortion of lower symmetry was looked for, except any that an order of spins or orbitals brings, so the crystal may be unstable against one.", "The values with spin–orbit coupling rest on a further run, with no atom moved and the spins started along c. All the others leave it out.", "The hull is built from a list of measured and predicted phases of these elements, in the same method. Most of those were relaxed by a learned potential and then loosely by DFT, which in a few left the potential's cell as it was.", "The energies of the metals with a U, and of O₂, F₂ and Cl₂, each have a shift that is fitted to measured formation enthalpies.", "The density takes Pu's mass number as 244.", "A label such as Cl1 counts that element's sites, in the structure's order.", "The formation energy is relative to bcc Rb, α-Ga, Pu's fitted energy and Cl₂'s fitted energy.", "Our list of phases has no other structure of this formula, so none was compared.", "The moments on plutonium are the spins alone, without the orbital moment, which opposes the spin and is usually as large or larger. The real moments on plutonium, and their order, may be quite different, or they may vanish. With five 5f electrons plutonium's real moment is about 1 μB at most, and with six it is zero, so a larger spin here doesn't mean a larger real moment.", "Plutonium has no stable isotope, so this crystal is radioactive.", "The formation energy isn't corrected for spin–orbit coupling.", "In our tests on NpO₂ and PuO₂, the gap in r²SCAN+U was 0.9 to 1.4 eV too narrow (against the measured gaps in McCleskey et al., J. Appl. Phys. 113, 013515, 2013).", "With spin–orbit coupling a gap in r²SCAN+U is usually too narrow, so it needn't be nearer the real one than the gap without.", "r²SCAN+U can choose the wrong magnetic order, or give one to a crystal that really has none."], "caution": "Some of these results are doubtful; see the notes after them.", "values": {"formation_energy_eV_per_atom": -2.041, "energy_above_hull_meV_per_atom": 77, "band_gap_eV": 1.99, "gap_is_direct": false, "least_direct_gap_eV": 2.01, "density_g_per_cm3": 3.54, "volume_Å3_per_atom": 32.76, "magnetic_order": "ferromagnetic", "kind_of_order_is_decided_in_this_method": false, "net_moment_μB_per_formula_unit": 5.0, "band_gap_with_spin_orbit_eV": 1.76, "dimensions_of_bonding": 3, "is_polar": false, "nearest_neighbours_Å": {"Pu–Cl": 2.72, "Ga–Cl": 2.95, "Rb–Cl": 3.3}, "neighbours": {"Rb": "8 Cl at 3.30 to 3.86 Å [1 more Cl at 4.42 Å]", "Ga": "6 Cl (2 at 2.95, 2 at 2.99 and 2 at 3.01 Å) [GaCl₆ octahedron, angles 87 to 93°]", "Pu": "6 Cl (2 at 2.72, 2 at 2.73 and 2 at 2.75 Å) [PuCl₆ octahedron]", "Cl1": "1 Pu at 2.73 Å, 1 Ga at 3.01 Å and 3 Rb (1 at 3.32, 1 at 3.53 and 1 at 3.72 Å)", "Cl2": "1 Pu at 2.75 Å, 1 Ga at 2.99 Å and 3 Rb (1 at 3.34, 1 at 3.52 and 1 at 3.86 Å)", "Cl3": "1 Pu at 2.72 Å, 1 Ga at 2.95 Å and 2 Rb at 3.30 and 3.31 Å"}, "lowest_mixture_of_other_formulas": [{"formula": "Rb2PuCl5", "space_group": "Pnma", "share_of_atoms": 0.6, "formation_energy_eV_per_atom": -2.41, "structure_is_from": "the Materials Project"}, {"formula": "RbGaCl3", "space_group": "P-1", "share_of_atoms": 0.25, "formation_energy_eV_per_atom": -1.705, "structure_is_by_analogy": true}, {"formula": "PuCl3", "space_group": "P6_3/m", "share_of_atoms": 0.1, "formation_energy_eV_per_atom": -2.461, "structure_is_from": "the Materials Project"}, {"formula": "Ga", "share_of_atoms": 0.05}], "energy_above_that_mixture_meV_per_atom": 77}, "structure": {"cell": {"a": 7.518, "b": 8.045, "c": 13.033, "beta": 123.79}, "sites": [["Rb", "4e", 0.2212, 0.0749, 0.7484], ["Ga", "2a", 0, 0, 0], ["Pu", "2d", 0.5, 0, 0.5], ["Cl", "4e", 0.1572, 0.1841, 0.4523], ["Cl", "4e", 0.2654, 0.7123, 0.4462], ["Cl", "4e", 0.3634, 0.0325, 0.2593]], "relaxed_in": "r²SCAN+U (U = 1 eV on Pu)", "before_relaxation": {"source": "a calculated one from the Alexandria database", "space_group": "P2_1/c", "cell": {"a": 7.629, "b": 8.059, "c": 13.308, "beta": 124.5}, "sites": [["Rb", "4e", 0.2288, 0.0655, 0.7506], ["Ga", "2a", 0, 0, 0], ["Pu", "2d", 0.5, 0, 0.5], ["Cl", "4e", 0.1634, 0.1904, 0.4499], ["Cl", "4e", 0.2671, 0.7169, 0.4504], ["Cl", "4e", 0.3593, 0.0345, 0.2618]]}}, "notes_on_the_results": {"notes": ["Through its 6 Cl, Ga shares corners with 6 Pu. Through its 6 Cl, Pu shares corners with 6 Ga. That count leaves out Rb.", "The magnetic order is undecided, since the lowest states are too close to rank with confidence. The spins lie 7.5 Å or more apart and hardly couple, so they would be paramagnetic at all but the lowest temperatures.", "Occupations of the f shells' natural orbitals, out of 1 for each spin, with U = 1 eV on Pu: Pu, majority 1.00, 0.99 × 4, 0.07 × 2 and minority 0.04 × 3, 0.02 × 2, 0.01, 0.00. These 5f orbitals are found without spin–orbit coupling, which would mix them, so the real states are combinations of them.", "The electrons with a U may settle in several states, and this is the lowest that a search found in this cell.", "The band gap is indirect, from the zone-boundary point k = (0, 0.5, 0.5) to Γ. Both edges of the gap belong to the majority spin. The least direct gap within one spin lies at Γ. Here k is in the reciprocal axes of the conventional cell."]}, "run_times": {"relaxation_and_ground_state": ["The learned potential PET-OMat, first guess at the structure, which DFT may not use (20 atoms): 11 s on 4 vCPUs (AMD EPYC).", "r²SCAN+U single point, 7 runs (20 atoms, spin-polarised): from 60 s (12 k-points, light settings) to 22 min (18 k-points) on 4 vCPUs (Intel Xeon), summing to 30 min.", "r²SCAN+U single point, 5 runs (spin-polarised, light settings): from 18 s (20 atoms, 12 k-points) to 81 s (40 atoms, 8 k-points) on 16 vCPUs, summing to 3.9 min.", "r²SCAN+U search for the lowest filling of the orbitals, 2 runs (20 atoms, 4 k-points, spin-polarised, light settings): 94 s to 2.0 min each on 4 vCPUs (Intel Xeon).", "r²SCAN+U relaxation, 3 runs (20 atoms, spin-polarised): from 4.3 min (18 k-points, 10 steps) to 7.7 min (75 k-points, 2 steps) on 16 vCPUs (Intel Xeon), summing to 16 min.", "r²SCAN+U single point with band energies, 3 runs (20 atoms, spin-polarised): from 45 s (12 k-points, bands at 12 k-points) to 2.1 min (75 k-points, bands at 70 k-points) on 16 vCPUs (Intel Xeon), summing to 4.3 min.", "r²SCAN+U+SOC single point with band energies, 2 runs (20 atoms, 12 k-points): 3.7 min (bands at 12 k-points) and 35 min (with a search for the band edges over many further k-points) on 16 vCPUs (Intel Xeon).", "Together these used 19 vCPU-hours."]}}